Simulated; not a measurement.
{"formula": "WTe2", "space_group": "P-6m2", "property": "pair of antisites", "of": {"defect": "Te and W on each other's sites", "charge": 0}, "method": {"name": "r²SCAN+rVV10 supercell, relaxed in a fixed cell", "program": "dft", "known_error": "It wasn't checked against measurement; in our tests larger cells changed it by up to 0.52 eV, and may change it by more where the two atoms aren't neighbours or leave their sites."}, "notes": ["Only the neutral defect was calculated, though in a crystal with a gap a charged one may cost less.", "The values leave out spin–orbit coupling.", "The remaining notes are on the crystal's structure and ground state.", "Without spin–orbit coupling, a narrow gap in r²SCAN+rVV10 of a compound of Sb, Te, Hg or Tl can be too wide as well as too narrow.", "With spin–orbit coupling a gap in r²SCAN+rVV10 is usually too narrow, so it needn't be nearer the real one than the gap without."], "caution": "Some of these results are doubtful; see the notes after them.", "values": {"energy_to_exchange_two_nearby_atoms_eV": null}, "structure": {"cell": {"a": 3.535, "c": 7.843}, "sites": [["W", "1a", 0, 0, 0], ["Te", "2h", "1/3", "2/3", 0.2296]], "relaxed_in": "r²SCAN+rVV10", "starting_structure": "a calculated one from the Alexandria database"}, "ground_state": {"method": "r²SCAN+rVV10", "program": "dft", "energy_above_hull_meV_per_atom": 65, "magnetic_order": "none"}, "notes_on_the_results": {"notes": ["Another defect let the crystal relax to a form that is 13 meV per atom lower, so the crystal is unstable at 0 K, and these numbers are for the undistorted form.", "Its energy isn't settled. Of the 49 atoms over 5.0 Å away, it moves 14 by more than the 0.5 Å that is allowed. The largest such move is Te's 1.59 Å, so the supercell may be too small for it, or the crystal unstable. With both atoms back on their own sites, the supercell doesn't return to the crystal's state, but stays 2.98 eV above it. In a supercell of 72 atoms that repeats every 12.2 Å, the calculation gave 5.13 eV for the exchange of Te–W (2.72 Å). Relaxed again without the swap, the supercell stays 2.98 eV above the undistorted crystal, so the swap is set against the undistorted one, with only 0.05 eV taken off for that. A lone swap's energy in this crystal may be very different, so nothing here counts as a value. A learned potential (PET-OMat) gave DFT its first guess.", "The remaining notes are on the crystal's structure and ground state.", "The crystal lies 65 meV per atom above another structure of this formula, one from the Materials Project in space group Pmn2_1."]}, "run_times": {"this_property": ["The learned potential PET-OMat, relaxations of a supercell with an antisite pair (72 atoms, 1 defect position): 97 s on 16 vCPUs (Intel Xeon).", "r²SCAN+rVV10 relaxation in a fixed cell, 3 runs (72 atoms, 2×2×2 k-mesh): from 1.7 min (13 steps) to 6.8 min (25 steps) on 16 vCPUs, summing to 14 min.", "r²SCAN+rVV10 single point, 6 runs (72 atoms): from 50 s (18 k-points) to 5.7 min (2×2×2 k-mesh, spin-polarised) on 16 vCPUs, summing to 14 min.", "r²SCAN+rVV10 single point, 2 runs (3 atoms): 9 s (192 k-points) and 12 s (432 k-points) on 4 vCPUs (Intel Xeon).", "Together these used 7.7 vCPU-hours.", "Its runs, timed or not, include those on the perfect crystal."]}}